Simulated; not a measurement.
{"formula": "Ir2ZnGa", "space_group": "P4/mmm", "property": "relaxed structure and formation energy", "method": {"name": "r²SCAN", "program": "our DFT code", "known_error": "On alloys and other crystals with few anions or none in our tests, it missed measured formation enthalpies by 0.05 eV per atom and volumes by 1.5% on average. Its competing phases and elements may have used any of our builds. Put on one zero, their energies agreed within 0.13 meV per atom in nine of ten, but about one magnetic run in fifty ended in another state."}, "notes": ["A learned potential took the relaxation's first steps, and DFT finished it. No distortion of lower symmetry was looked for, except any that an order of spins or orbitals brings, so the crystal may be unstable against one.", "The values with spin–orbit coupling rest on a further run, with no atom moved. All the others leave it out. In our tests on six compounds, our DFT code and VASP differed by 0.01 eV per atom on average in the coupling's effect on the formation energy.", "The hull is built from a list of measured and predicted phases of these elements, in the same method. Most of those were relaxed by a learned potential and then loosely by DFT, which in a few left the potential's cell as it was.", "In our tests the cohesive energies of 22 transition metals missed by 0.4 eV per atom on average, and a compound carries its elements' errors in proportion.", "The states at the Fermi level are averaged over about 0.1 eV.", "The formation energy is relative to fcc Ir, hcp Zn and α-Ga."], "values": {"formation_energy_eV_per_atom": -0.395, "energy_above_hull_meV_per_atom": 11, "cohesive_energy_eV_per_atom": 5.03, "band_gap_eV": 0.0, "states_at_fermi_level_per_eV_per_atom": 0.21, "unenhanced_sommerfeld_coefficient_mJ_per_K2_per_mol_of_atoms": 0.51, "density_g_per_cm3": 15.83, "volume_Å3_per_atom": 13.63, "magnetic_order": "none", "formation_energy_with_spin_orbit_eV_per_atom": -0.366, "band_gap_with_spin_orbit_eV": 0.0, "states_at_fermi_level_with_spin_orbit_per_eV_per_atom": 0.24, "dimensions_of_bonding": 3, "is_polar": false, "nearest_neighbours_Å": {"Ir–Ga": 2.59, "Ir–Zn": 2.62}, "neighbours": {"Ir": "4 Ga at 2.59 Å, 4 Zn at 2.62 Å and 6 Ir (1 at 2.96, 4 at 3.01 and 1 at 3.06 Å)", "Zn": "8 Ir at 2.62 Å, 4 Zn at 3.01 Å and 2 Ga at 3.01 Å", "Ga": "8 Ir at 2.59 Å, 4 Ga at 3.01 Å and 2 Zn at 3.01 Å"}, "lowest_mixture_of_other_formulas": [{"formula": "Ir3ZnGa2", "space_group": "P4/mmm", "share_of_atoms": 0.75, "formation_energy_eV_per_atom": -0.428, "structure_is_from": "Alexandria"}, {"formula": "IrZn", "space_group": "C2/m", "share_of_atoms": 0.25, "formation_energy_eV_per_atom": -0.24, "structure_is_from": "OQMD"}], "energy_above_that_mixture_meV_per_atom": -14}, "structure": {"cell": {"a": 3.008, "c": 6.023}, "sites": [["Ir", "2g", 0, 0, 0.2541], ["Zn", "1c", 0.5, 0.5, 0], ["Ga", "1d", 0.5, 0.5, 0.5]], "relaxed_in": "r²SCAN", "before_relaxation": {"source": "a calculated one from the Open Quantum Materials Database", "space_group": "P4/mmm", "cell": {"a": 3.038, "c": 6.084}, "sites": [["Ir", "2g", 0, 0, 0.2543], ["Zn", "1c", 0.5, 0.5, 0], ["Ga", "1d", 0.5, 0.5, 0.5]]}}, "notes_on_the_results": {"notes": ["The crystal lies 11 meV per atom above another structure of this formula, one from the Materials Project in space group Fm-3m. That structure has a formation energy of −0.406 eV per atom and 13.6 Å³ per atom, and is listed with 4 atoms in its primitive cell. On its own mesh of k-points, that structure's gap is zero in r²SCAN.", "No lower state came from starting with parallel spins."]}, "run_times": {"relaxation_and_ground_state": ["The learned potential PET-MAD, first guess at the structure, which DFT may not use (4 atoms): 8 s on 4 vCPUs (AMD EPYC).", "Our DFT code, r²SCAN single point, 4 runs (4 atoms): from 4 s (192 k-points, spin-polarised) to 7 s (512 k-points, spin-polarised, light settings) on 4 vCPUs (AMD EPYC), summing to 20 s.", "Our DFT code, r²SCAN relaxation (4 atoms, 648 k-points, 5 steps): 8 s on 4 vCPUs (AMD EPYC).", "Our DFT code, r²SCAN relaxation (4 atoms, 3,872 k-points, 5 steps): 11 s on 16 vCPUs (AMD EPYC).", "Our DFT code, r²SCAN single point with band energies (4 atoms, 810 k-points, bands at 364 k-points): 8 s on 4 vCPUs (AMD EPYC).", "Our DFT code, r²SCAN single point with density of states (4 atoms, 2,744 k-points): 13 s on 4 vCPUs (AMD EPYC).", "Our DFT code, r²SCAN+SOC single point with density of states (4 atoms, 2,744 k-points): 15 s on 16 vCPUs (AMD EPYC).", "Together these used 11 vCPU-minutes."]}}